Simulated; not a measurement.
{"formula": "Sr3O2(AsO4)", "space_group": "Cmc2_1", "property": "infrared spectrum", "method": {"name": "r²SCAN, from the harmonic vibrations at Γ and the Born charges, with those charges from Berry phases, and with the electronic permittivity in HSE06", "program": "dft", "known_error": "In our tests of r²SCAN on 200 measured infrared and Raman lines of 41 crystals, half of the frequencies were within 1.6% and nine in ten within 7%, soft ones worst, but no intensity was compared with a measurement; none of those tests was on a magnet."}, "notes": ["In our tests HSE06's electronic permittivity was 5% below the measured one in MnO, and 7 to 25% below PBEsol+U's in four oxides.", "By symmetry, the optical modes are 13A2, seen in Raman spectra alone; and 16A1 + 12B1 + 16B2, seen in both Raman and infrared spectra.", "Only a few kinds of bond are examined in naming a mode's motion, so it may also stretch others.", "The magnetic order has less symmetry than the atoms, and the modes are averaged over its domains, so any splitting that it causes is left out.", "The lines are at their harmonic, transverse frequencies. Stability away from Γ wasn't calculated. Intensities are areas, averaged over directions and for a mole of the formula as it's written. A relative one has the largest as 100, and is null where symmetry forbids the line. Brackets give the direction of the field that is absorbed. Only the main shares of the kinetic energy are given.", "The remaining notes are on the crystal's structure and ground state.", "Where the moments lie on non-metals, the gap in r²SCAN can be far narrower than a hybrid functional's.", "r²SCAN can choose the wrong magnetic order, or give one to a crystal that really has none."], "caution": "Some of these results are doubtful; see the notes after them.", "values": {"infrared_active_lines": 44, "strongest_line_cm-1": 786, "its_intensity_km_per_mol": 502, "total_intensity_km_per_mol": 4406, "highest_polar_longitudinal_frequency_cm-1": 827, "lines": [{"frequency_cm-1": 65, "symmetry": "A2", "relative_intensity": null, "raman_active": true, "kinetic_energy": "Sr 81%"}, {"frequency_cm-1": 85, "symmetry": "B2 (∥ b)", "relative_intensity": 6, "raman_active": true, "kinetic_energy": "Sr 74%"}, {"frequency_cm-1": 94, "symmetry": "A2", "relative_intensity": null, "raman_active": true, "kinetic_energy": "Sr 65%, O 27%"}, {"frequency_cm-1": 96, "symmetry": "B1 (∥ a)", "relative_intensity": 1, "raman_active": true, "kinetic_energy": "Sr 84%"}, {"frequency_cm-1": 99, "symmetry": "A1 (∥ c)", "relative_intensity": 3, "raman_active": true, "kinetic_energy": "Sr 59%, O 25%, As 16%"}, {"frequency_cm-1": 100, "symmetry": "B1 (∥ a)", "relative_intensity": 2, "raman_active": true, "kinetic_energy": "Sr 89%"}, {"frequency_cm-1": 105, "symmetry": "A1 (∥ c)", "relative_intensity": 0, "raman_active": true, "kinetic_energy": "Sr 46%, As 30%, O 23%"}, {"frequency_cm-1": 119, "symmetry": "B2 (∥ b)", "relative_intensity": 0, "raman_active": true, "kinetic_energy": "Sr 80%"}, {"frequency_cm-1": 120, "symmetry": "A2", "relative_intensity": null, "raman_active": true, "kinetic_energy": "Sr 87%"}, {"frequency_cm-1": 125, "symmetry": "A1 (∥ c)", "relative_intensity": 5, "raman_active": true, "kinetic_energy": "Sr 86%"}, {"frequency_cm-1": 127, "symmetry": "B2 (∥ b)", "relative_intensity": 2, "raman_active": true, "kinetic_energy": "Sr 87%"}, {"frequency_cm-1": 130, "symmetry": "B1 (∥ a)", "relative_intensity": 27, "raman_active": true, "kinetic_energy": "Sr 45%, As 28%, O 28%"}, {"frequency_cm-1": 134, "symmetry": "A1 (∥ c)", "relative_intensity": 12, "raman_active": true, "kinetic_energy": "Sr 54%, O 33%"}, {"frequency_cm-1": 136, "symmetry": "A2", "relative_intensity": null, "raman_active": true, "kinetic_energy": "Sr 86%"}, {"frequency_cm-1": 140, "symmetry": "A2", "relative_intensity": null, "raman_active": true, "kinetic_energy": "O 37%, As 34%, Sr 28%", "motion": "shifts AsO₄ groups"}, {"frequency_cm-1": 144, "symmetry": "B2 (∥ b)", "relative_intensity": 25, "raman_active": true, "kinetic_energy": "Sr 48%, As 29%, O 23%"}, {"frequency_cm-1": 159, "symmetry": "B2 (∥ b)", "relative_intensity": 0, "raman_active": true, "kinetic_energy": "Sr 42%, O 35%, As 23%"}, {"frequency_cm-1": 159, "symmetry": "A1 (∥ c)", "relative_intensity": 0, "raman_active": true, "kinetic_energy": "Sr 58%, As 22%, O 20%"}, {"frequency_cm-1": 162, "symmetry": "A2", "relative_intensity": null, "raman_active": true, "kinetic_energy": "O 79%, Sr 21%", "motion": "turns AsO₄ groups"}, {"frequency_cm-1": 167, "symmetry": "B1 (∥ a)", "relative_intensity": 4, "raman_active": true, "kinetic_energy": "O 91%", "motion": "turns AsO₄ groups"}, {"frequency_cm-1": 182, "symmetry": "B2 (∥ b)", "relative_intensity": 2, "raman_active": true, "kinetic_energy": "Sr 79%"}, {"frequency_cm-1": 197, "symmetry": "A1 (∥ c)", "relative_intensity": 7, "raman_active": true, "kinetic_energy": "O 77%", "motion": "turns AsO₄ groups"}, {"frequency_cm-1": 209, "symmetry": "B1 (∥ a)", "relative_intensity": 4, "raman_active": true, "kinetic_energy": "Sr 56%, O 44%"}, {"frequency_cm-1": 212, "symmetry": "A1 (∥ c)", "relative_intensity": 0, "raman_active": true, "kinetic_energy": "Sr 94%"}, {"frequency_cm-1": 213, "symmetry": "B2 (∥ b)", "relative_intensity": 0, "raman_active": true, "kinetic_energy": "O 90%", "motion": "turns AsO₄ groups"}, {"frequency_cm-1": 215, "symmetry": "A2", "relative_intensity": null, "raman_active": true, "kinetic_energy": "O 87%", "motion": "turns AsO₄ groups"}, {"frequency_cm-1": 231, "symmetry": "B1 (∥ a)", "relative_intensity": 1, "raman_active": true, "kinetic_energy": "O 58%, Sr 38%"}, {"frequency_cm-1": 252, "symmetry": "B1 (∥ a)", "relative_intensity": 2, "raman_active": true, "kinetic_energy": "O 97%"}, {"frequency_cm-1": 257, "symmetry": "A1 (∥ c)", "relative_intensity": 67, "raman_active": true, "kinetic_energy": "O 85%"}, {"frequency_cm-1": 294, "symmetry": "A2", "relative_intensity": null, "raman_active": true, "kinetic_energy": "O 89%"}, {"frequency_cm-1": 316, "symmetry": "B2 (∥ b)", "relative_intensity": 37, "raman_active": true, "kinetic_energy": "O 95%", "motion": "bends AsO₄ groups"}, {"frequency_cm-1": 319, "symmetry": "B1 (∥ a)", "relative_intensity": 41, "raman_active": true, "kinetic_energy": "O 91%"}, {"frequency_cm-1": 319, "symmetry": "A1 (∥ c)", "relative_intensity": 7, "raman_active": true, "kinetic_energy": "O 99%", "motion": "bends AsO₄ groups"}, {"frequency_cm-1": 320, "symmetry": "A2", "relative_intensity": null, "raman_active": true, "kinetic_energy": "O 97%"}, {"frequency_cm-1": 336, "symmetry": "A1 (∥ c)", "relative_intensity": 50, "raman_active": true, "kinetic_energy": "O 94%"}, {"frequency_cm-1": 341, "symmetry": "B2 (∥ b)", "relative_intensity": 76, "raman_active": true, "kinetic_energy": "O 88%", "motion": "bends AsO₄ groups"}, {"frequency_cm-1": 350, "symmetry": "B2 (∥ b)", "relative_intensity": 0, "raman_active": true, "kinetic_energy": "O 96%"}, {"frequency_cm-1": 351, "symmetry": "B1 (∥ a)", "relative_intensity": 65, "raman_active": true, "kinetic_energy": "O 90%"}, {"frequency_cm-1": 352, "symmetry": "A2", "relative_intensity": null, "raman_active": true, "kinetic_energy": "O 98%", "motion": "bends AsO₄ groups"}, {"frequency_cm-1": 366, "symmetry": "B1 (∥ a)", "relative_intensity": 42, "raman_active": true, "kinetic_energy": "O 93%", "motion": "bends AsO₄ groups"}, {"frequency_cm-1": 375, "symmetry": "A1 (∥ c)", "relative_intensity": 12, "raman_active": true, "kinetic_energy": "O 80%, As 16%", "motion": "bends AsO₄ groups"}, {"frequency_cm-1": 384, "symmetry": "A2", "relative_intensity": null, "raman_active": true, "kinetic_energy": "O 88%"}, {"frequency_cm-1": 393, "symmetry": "B2 (∥ b)", "relative_intensity": 24, "raman_active": true, "kinetic_energy": "O 88%"}, {"frequency_cm-1": 409, "symmetry": "B2 (∥ b)", "relative_intensity": 2, "raman_active": true, "kinetic_energy": "O 81%, As 17%", "motion": "bends AsO₄ groups"}, {"frequency_cm-1": 410, "symmetry": "A1 (∥ c)", "relative_intensity": 28, "raman_active": true, "kinetic_energy": "O 76%, As 23%", "motion": "bends AsO₄ groups"}, {"frequency_cm-1": 426, "symmetry": "A2", "relative_intensity": null, "raman_active": true, "kinetic_energy": "O 88%", "motion": "bends AsO₄ groups"}, {"frequency_cm-1": 427, "symmetry": "B1 (∥ a)", "relative_intensity": 3, "raman_active": true, "kinetic_energy": "O 84%", "motion": "bends AsO₄ groups"}, {"frequency_cm-1": 445, "symmetry": "B2 (∥ b)", "relative_intensity": 1, "raman_active": true, "kinetic_energy": "O 87%", "motion": "bends AsO₄ groups"}, {"frequency_cm-1": 446, "symmetry": "A1 (∥ c)", "relative_intensity": 4, "raman_active": true, "kinetic_energy": "O 92%"}, {"frequency_cm-1": 772, "symmetry": "B2 (∥ b)", "relative_intensity": 87, "raman_active": true, "kinetic_energy": "O 81%, As 19%", "motion": "stretches As–O antisymmetrically"}, {"frequency_cm-1": 786, "symmetry": "B1 (∥ a)", "relative_intensity": 100, "raman_active": true, "kinetic_energy": "O 80%, As 20%", "motion": "stretches As–O antisymmetrically"}, {"frequency_cm-1": 787, "symmetry": "A1 (∥ c)", "relative_intensity": 49, "raman_active": true, "kinetic_energy": "O 88%", "motion": "stretches As–O"}, {"frequency_cm-1": 794, "symmetry": "B2 (∥ b)", "relative_intensity": 11, "raman_active": true, "kinetic_energy": "O 89%", "motion": "stretches As–O"}, {"frequency_cm-1": 799, "symmetry": "A1 (∥ c)", "relative_intensity": 56, "raman_active": true, "kinetic_energy": "O 79%, As 20%", "motion": "stretches As–O antisymmetrically"}, {"frequency_cm-1": 807, "symmetry": "A1 (∥ c)", "relative_intensity": 7, "raman_active": true, "kinetic_energy": "O 90%", "motion": "stretches As–O"}, {"frequency_cm-1": 811, "symmetry": "B2 (∥ b)", "relative_intensity": 4, "raman_active": true, "kinetic_energy": "O 88%", "motion": "stretches As–O"}, {"frequency_cm-1": 814, "symmetry": "A2", "relative_intensity": null, "raman_active": true, "kinetic_energy": "O 79%, As 21%", "motion": "stretches As–O antisymmetrically"}]}, "structure": {"cell": {"a": 9.915, "b": 12.426, "c": 5.418}, "sites": [["Sr", "4a", 0, 0.1035, 0], ["Sr", "8b", 0.1947, 0.3915, 0.0338], ["As", "4a", 0, 0.3057, 0.5755], ["O", "4a", 0, 0.2945, 0.2637], ["O", "4a", 0, 0.4353, 0.6765], ["O", "8b", 0.1375, 0.2453, 0.7011], ["O", "8b", 0.1619, 0.009, 0.2688]], "relaxed_in": "r²SCAN", "starting_structure": "a calculated one from the Alexandria database"}, "ground_state": {"method": "r²SCAN", "program": "dft", "energy_above_hull_meV_per_atom": 83, "magnetic_order": "antiferromagnetic"}, "notes_on_the_results": {"notes": ["The second strongest line, at 772 cm⁻¹, is 87% as strong as the strongest, so a small error could make them change places.", "The Born charges, as means over directions and each element's atoms, are 2.41 for Sr, 3.16 for As and −1.73 for O. A line's dipole needn't follow from the mean Born charges, since their principal values run from −2.52 to −1.37 for O.", "The remaining notes are on the crystal's structure and ground state.", "In its magnetic order, a distortion strains the crystal by up to 0.4% and shifts atoms by up to 0.08 Å, which is averaged out in the structure that is given."]}, "run_times": {"this_property": ["r²SCAN finite-difference Γ-point phonons with their ground state (40 atoms, 36 k-points, spin-polarised): 99 min on 16 vCPUs (Intel Xeon).", "r²SCAN single point with Berry-phase polarisation, 121 runs (40 atoms, 80 k-points, spin-polarised): 82 s to 5.0 min each on 16 vCPUs, summing to 5.5 h.", "HSE06 single point (40 atoms, 12 k-points, spin-polarised): 1.9 min on 16 vCPUs (Intel Xeon).", "HSE06 DFPT permittivity and Born charges with their ground state (40 atoms, 12 k-points, further k-points of its own for the field's response, spin-polarised): 81 min on 32 vCPUs (Intel Xeon).", "Together these used 159 vCPU-hours."]}}